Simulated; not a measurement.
{"formula": "TmCo4B", "space_group": "P6/mmm", "property": "electric field gradients and quadrupole couplings", "method": {"name": "r²SCAN", "program": "our DFT code", "known_error": "In our tests on 74 crystals, none a known magnet or with a U, 83 quadrupole couplings lay typically 10% from the measured ones, but small ones can be far off, and in four salts with nearly degenerate d orbitals Fe's Mössbauer splittings were mostly 1.6 to 3 times too large."}, "notes": ["The gradients are for atoms at rest. Vzz is the tensor's principal value of largest size. A coupling is the size of eQVzz/h, for the isotope's tabulated quadrupole moment Q (Stone, IAEA, INDC(NDS)-0833, 2021). A site's number counts its element's sites in the structure's order.", "In our tests on five metals of lanthanides with 4f in the core, each relaxed in both codes, our DFT code's and VASP's gradients at atoms other than the lanthanide and Pt differed by up to a quarter, and small ones and their asymmetries by more.", "Any hyperfine field from the 4f moments of Tm is left out.", "The remaining notes are on the crystal's structure and ground state.", "Tm is calculated as trivalent, with its 4f electrons held in the core, so their moment and levels are left out. Its PAW file is pslibrary's, regenerated with an added f projector that was set by agreement with VASP.", "r²SCAN puts the magnetic metals Cr, Fe and Co too low in energy beside many of their compounds, so one that has been made can seem unstable, most of all where that element is among its competing phases.", "r²SCAN can give a metal moments that are too large, or that the real one lacks, and can choose the wrong order."], "caution": "Some of these results are doubtful; see the notes after them.", "structure": {"cell": {"a": 4.97, "c": 6.744}, "sites": [["Tm", "1a", 0, 0, 0], ["Tm", "1b", 0, 0, 0.5], ["Co", "2c", "1/3", "2/3", 0], ["Co", "6i", 0.5, 0, 0.2856], ["B", "2d", "1/3", "2/3", 0.5]], "relaxed_in": "r²SCAN", "starting_structure": "a calculated one from the Materials Project"}, "values": {"sites": {"Tm1": {"Vzz_1e21_V_per_m2": null}, "Tm2": {"Vzz_1e21_V_per_m2": null}, "Co1": {"Vzz_1e21_V_per_m2": 3.29, "asymmetry": 0.9, "isotope": "59Co", "quadrupole_coupling_size_MHz": 33.4, "highest_NQR_line_MHz": 6.53}, "Co2": {"Vzz_1e21_V_per_m2": -2.07, "asymmetry": 0.43, "isotope": "59Co", "quadrupole_coupling_size_MHz": 21.0, "highest_NQR_line_MHz": 4.42}, "B": {"Vzz_1e21_V_per_m2": -0.54, "asymmetry": 0.4, "Vzz_axis": "along c", "isotope": "11B", "quadrupole_coupling_size_MHz": 0.532, "highest_NQR_line_MHz": 0.273}}}, "ground_state": {"method": "r²SCAN", "program": "our DFT code", "energy_above_hull_meV_per_atom": 46, "magnetic_order_without_4f_moments": "ferromagnetic", "kind_of_order_is_decided_in_this_method": false}, "notes_on_the_results": {"notes": ["In 10²¹ V/m², Vzz comes out as +12.4 (asymmetry 0.29) at Tm1 and +12.0 (asymmetry 0.37) at Tm2. That isn't given as a value, since the 4f electrons are frozen as a round shell, which leaves out their own gradient.", "By Löwdin's projections, B's p orbital along the axis of Vzz holds 1.01 electrons, and the two across it 0.91 each on average. These counts move charge from anions to cations, so they compare only between sites with like neighbours, and to about 0.03 electron. In our tests an imbalance of under 0.2 electron followed the gradient poorly.", "At Co1 and Co2, a coarser mesh of k-points may change the gradient by up to a quarter, or by 0.04 × 10²¹ V/m² where it is small.", "The gradients are those of the magnetic state, whose order, uneven filling of the orbitals or slight distortion can give a site a gradient or an asymmetry that the structure's symmetry forbids. Where it makes a site's atoms differ, the largest is given. Vzz runs from −2.07 to −0.90 at Co2. An NQR line leaves out the hyperfine field of that order, which would split it.", "Where the asymmetry is near 1, Vzz's sign and axis say little.", "The remaining notes are on the crystal's structure and ground state.", "The magnetic order is undecided, since no other order was obtained on this structure.", "A distortion to a lower symmetry strains the crystal by up to 1.3% and shifts atoms by up to 0.04 Å, which is averaged out in the structure that is given."]}, "run_times": {"this_property": ["Our DFT code, r²SCAN single point with electric field gradients, 2 runs (12 atoms, spin-polarised): 46 s (600 k-points) and 88 s (1,280 k-points) on 16 vCPUs (AMD EPYC).", "Our DFT code, r²SCAN single point (12 atoms, 800 k-points, spin-polarised): 86 s on 16 vCPUs (AMD EPYC).", "Together these used 59 vCPU-minutes."]}}